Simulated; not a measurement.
{"formula": "Mn5VO8", "space_group": "C2/m", "property": "magnetic ordering temperature, exchange couplings and magnons", "method": {"name": "r²SCAN linear response, with a classical Monte Carlo", "program": "The DFT code and UppASD 6.0.2"}, "notes": ["These values belong to the calculated collinear order, which may well not be the real one, and another order would have others.", "The spins are turned slightly, with all the electrons free to relax, and the energy is mapped on E = −Σ J e·e over pairs of unit vectors, so a positive J favours parallel spins.", "The response leaves out the U with which the crystal was relaxed.", "The model leaves out anisotropy, which can hold a collinear order against a small gain.", "The Curie–Weiss temperature is much rougher than an ordering temperature, and can have the wrong sign where couplings compete.", "A coupling's neighbours are the number of such pairs that an atom of its first site has, on average.", "An element's sites are numbered as they come in the structure.", "The remaining notes are on the crystal's structure and ground state.", "In our tests on oxides of divalent Mn or Ni, the gap in r²SCAN with a U was mostly too narrow, by up to 1.8 eV.", "r²SCAN+U can choose the wrong magnetic order, or give one to a crystal that really has none."], "caution": "Some of these results are doubtful; see the notes after them.", "structure": {"cell": {"a": 19.6, "b": 6.223, "c": 5.392, "beta": 99.6}, "sites": [["Mn", "2a", 0, 0, 0], ["Mn", "2b", 0, 0.5, 0], ["Mn", "4h", 0, 0.2482, 0.5], ["Mn", "4i", 0.367, 0, 0.2396], ["Mn", "8j", 0.1322, 0.2453, 0.2567], ["V", "4i", 0.2137, 0, 0.8043], ["O", "4i", 0.0551, 0, 0.3227], ["O", "4i", 0.1843, 0, 0.086], ["O", "4i", 0.3055, 0, 0.865], ["O", "4i", 0.4294, 0, 0.6044], ["O", "8j", 0.0571, 0.2761, 0.8953], ["O", "8j", 0.1843, 0.2239, 0.6369]], "relaxed_in": "r²SCAN+U (U = 1.7 eV on Mn and 1 eV on V)", "starting_structure": "a calculated one from the Materials Project"}, "values": {"curie_temperature_K": null, "mean_field_temperature_K": 173, "curie_weiss_temperature_K": -299, "model_keeps_the_order": false, "magnon_bandwidth_meV": null, "mean_spins_with_what_they_induce_μB": {"Mn1": 3.93, "Mn2": 3.9, "Mn3": 4.89, "Mn4": 4.92, "Mn5": 4.95}, "chief_couplings": [{"pair": "Mn5–Mn5", "distance_Å": 3.05, "neighbours": 1, "spins": "parallel", "J_meV": -12.6}, {"pair": "Mn3–Mn3", "distance_Å": 3.09, "neighbours": 1, "spins": "parallel", "J_meV": -10.3}, {"pair": "Mn3–Mn3", "distance_Å": 3.13, "neighbours": 1, "spins": "parallel", "J_meV": -9.1}, {"pair": "Mn3–Mn5", "distance_Å": 3.09, "neighbours": 2, "spins": "opposed", "J_meV": -9.8}, {"pair": "Mn3–Mn5", "distance_Å": 4.36, "neighbours": 2, "spins": "opposed", "J_meV": -8.4}, {"pair": "Mn3–Mn5", "distance_Å": 4.42, "neighbours": 2, "spins": "opposed", "J_meV": -8.0}, {"pair": "Mn2–Mn4", "distance_Å": 3.1, "neighbours": 2, "spins": "opposed", "J_meV": -0.37}, {"pair": "Mn2–Mn4", "distance_Å": 4.48, "neighbours": 2, "spins": "opposed", "J_meV": -17.7}, {"pair": "Mn1–Mn3", "distance_Å": 3.11, "neighbours": 4, "spins": "opposed", "J_meV": -5.2}, {"pair": "Mn1–Mn2", "distance_Å": 3.11, "neighbours": 2, "spins": "parallel", "J_meV": 9.8}, {"pair": "Mn4–Mn5", "distance_Å": 3.11, "neighbours": 2, "spins": "opposed", "J_meV": -10.0}, {"pair": "Mn4–Mn5", "distance_Å": 4.86, "neighbours": 2, "spins": "opposed", "J_meV": -1.3}, {"pair": "Mn2–Mn3", "distance_Å": 3.12, "neighbours": 4, "spins": "opposed", "J_meV": -6.6}, {"pair": "Mn1–Mn5", "distance_Å": 3.12, "neighbours": 4, "spins": "parallel", "J_meV": -5.8}]}, "ground_state": {"method": "r²SCAN+U", "program": "dft", "energy_above_hull_meV_per_atom": 0, "magnetic_order": "ferrimagnetic"}, "notes_on_the_results": {"notes": ["In this calculation it is an insulator. The moment on V (0.15 μB) counts as induced, and not as a spin. Induced moments are by Hirshfeld's partitioning.", "All of one atom's couplings add up to: Mn1 +17.5, Mn2 +72.6, Mn3 +63.3, Mn4 +41.7, Mn5 +24.1 meV. In such a sum each counts as positive where it favours this order. The model fades them out between 7 and 14 Å, and each sum is of the faded ones, though the chief couplings are given whole. In the model, parallel spins lie 57 meV per spin above this order, with the structure held.", "Cooled in UppASD, the model ends in a spiral or canted state, 0.08 meV per spin below this order. That gain is 0.4% of the cooled state's energy. In that state the Mn5–Mn5 pairs at 3.05 Å that are parallel in this order have a mean cosine of +0.51, and the Mn3–Mn5 pairs at 3.09 Å that are opposed in this order have a mean cosine of −0.64.", "In a classical Monte Carlo (UppASD) the cooled state orders at 92 K, against 173 K in mean field. Since that state isn't the collinear order that was calculated, only the mean-field figure, which is nearly the same for both, is given as a value. In one direction its order has next to no stiffness, since its layers or chains are hardly coupled or since couplings cancel, and a lone layer or chain of such spins never quite orders. So the Monte Carlo's figure is only an estimate: the temperature at which the order spreads across the finite sample that was simulated, or across one of its layers. Whether and where the real crystal orders would depend on its anisotropy and on quantum fluctuations, which are left out. In a ferrimagnet the Curie–Weiss temperature describes only the susceptibility far above the transition, and says little about the transition itself.", "The response is on a k-mesh of 96 points, with a smearing of 0.05 eV.", "With the same couplings, quantum spins that all had one S would have mean-field and Curie–Weiss temperatures (S + 1)/S times as large as these classical ones. But the model's moments differ in size, and if the real spins do too, no such factor holds.", "For Cr, Mn, Fe and Ni, r²SCAN's couplings are usually too strong (judging by Alaei et al., arXiv:2504.15764). Classical spins order too low, which partly hides that in the temperature.", "The remaining notes are on the crystal's structure and ground state.", "In rougher runs, whose k-points may differ, another magnetic order has nearly the lowest one's energy, and a gap in r²SCAN+U that is about 0.6 eV narrower."]}, "run_times": {"this_property": ["r²SCAN single point (28 atoms, 48 k-points, spin-polarised, light settings): 23 s on 16 vCPUs (AMD EPYC).", "r²SCAN single point with exchange couplings (28 atoms, 96 k-points, spin-polarised): 15 min on 16 vCPUs (Intel Xeon).", "UppASD, classical Heisenberg Monte Carlo temperature scan with the model's ground state (10 spins and 1,827 couplings per cell, supercells of some thousands of spins): 4.3 min on 2 vCPUs (AMD EPYC).", "Together these used 4.2 vCPU-hours."]}}